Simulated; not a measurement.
{"formula": "NiPdAl2", "space_group": "P4/mmm", "property": "plasma frequency and Fermi velocity", "method": {"name": "r²SCAN", "program": "The DFT code and BoltzTraP2 26.3.1", "known_error": "In our tests on 28 metals, its plasma frequencies missed the measured ones by 13% in the median and were mostly too high, most of all in the magnets Fe and FeSn, at 1.7 and 2.6 times the measured."}, "notes": ["BoltzTraP2 interpolated the bands from 354 irreducible k-points. The sums over the Fermi surface are at 300 K, without spin–orbit coupling. The plasma frequency is Drude's, unscreened. All electrons are taken to have one mean free path λ, which isn't calculated. Correlations that make electrons heavier are left out."], "values": {"plasma_frequency_eV": 7.35, "rms_fermi_velocity_1e5_m_per_s": 8.92, "resistivity_times_mean_free_path_1e-16_ohm_m2": 8.27, "lowest_plasma_frequency_eV": 7.15, "highest_plasma_frequency_eV": 7.45, "resistivity_times_mean_free_path_along_best_axis_1e-16_ohm_m2": 8.09, "resistivity_times_mean_free_path_along_worst_axis_1e-16_ohm_m2": 8.67}, "structure": {"cell": {"a": 2.937, "c": 6.021}, "sites": [["Ni", "1a", 0, 0, 0], ["Pd", "1b", 0, 0, 0.5], ["Al", "2h", 0.5, 0.5, 0.2301]], "relaxed_in": "r²SCAN", "starting_structure": "a calculated one from the Alexandria database"}, "ground_state": {"method": "r²SCAN", "program": "dft", "energy_above_hull_meV_per_atom": 27, "magnetic_order": "none"}, "notes_on_the_results": {"notes": ["The plasma frequency is 7.45 eV in the ab plane and 7.15 along c, with a root mean square of 7.35. On their own k-mesh, these sums have 0.34 states per eV and atom at the Fermi level.", "The resistivity times λ is 8.09 × 10⁻¹⁶ Ω m² in the ab plane and 8.67 along c, with a harmonic mean of 8.27."]}, "run_times": {"this_property": ["r²SCAN single point with band energies, 3 runs (4 atoms, 968 k-points): from 8 s (bands at 140 k-points) to 9 s (bands at 354 k-points) on 4 vCPUs (AMD EPYC), summing to 25 s.", "BoltzTraP2, band interpolation and Boltzmann transport, 2 runs (4 atoms, 3 bands): 7 s (140 irreducible k-points) and 9 s (354 irreducible k-points) on 4 vCPUs (AMD EPYC).", "Together these used 2.7 vCPU-minutes."]}}